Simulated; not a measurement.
{"material": "amorphous Zr₃₄La₃₁Mg₂₄Hf₁₁ oxynitride with 12% N", "family": "amorphous high-κ oxides", "design": {"base": "Zr", "second": "Hf", "second_percent": 11, "third": "Mg", "third_percent": 24, "fourth": "La", "fourth_percent": 31, "nitrogen": 12}, "nominal_atomic_percent": {"Hf": 4.38, "La": 12.33, "Mg": 9.55, "N": 7.23, "O": 53.0, "Zr": 13.52}, "method": "The learned potential PET-MAD-S 1.6 cooled 6 melts of about 101 atoms (starting temperature 4200 to 4500 K) at 92 to 98 K/ps, with its pressure corrected to DFT's, to 45% of their starting temperature, and then to 300 K in a few ps. r²SCAN+rVV10 then relaxed each glass's atoms and volume at 0 K. Springs kept the hot anions from pairing. So fast a quench leaves more disorder than a real glass has, and the composition may really crystallise or unmix. VASP then calculated the cells in r²SCAN+rVV10 at one k-point, without spin. A cell counts as relaxed if no force is over 0.15 eV/Å. A learned potential proposes how the ions follow a strain or a field, and directions in which it slides are pinned. That can leave one cell's modulus a fifth too high. The moduli are Voigt's averages, an upper bound. Neighbours are counted within 1.32 times the cation's usual distance to its three nearest anions, and their means are over the cations. The mean bond length averages each kind of bond's median. The formation energy is from the elements' crystals and molecules, whose runs had their own cutoff and k-meshes, with no correction. The electrons' responses are plain r²SCAN's. The spectrum is of independent electrons on a finer mesh, with the empty bands raised by HSE06's shift. Tauc's line is fitted where α is 30,000 to 200,000 per cm, and no gap is given where it ends well below the cells' lowest transitions. The index is at 633 nm, from ε∞ in a finite field, with that spectrum's dispersion.", "check_against_measurements": {"summary": "Against measurements on dense films and bulk glasses of oxides and oxynitrides, this method's mean error, and its root-mean-square error in a change, were: density 1% low and 5% (45 cases); Young's modulus 18% low and 21% (29 cases); index 1% high and 3% (34 cases); dielectric constant κ 3% low and 37% (76 cases); Tauc gap 13% low and 23% (31 cases, and 1 with no value). Over amorphous materials of all sorts, they were 1% high and 2% for 50 bond lengths, and 1% high and 13% for 53 coordination numbers. No formation energy or thermal conductivity was compared.", "properties": {"density": {"bar": "met", "least_change_taken_as_resolved": "12%"}, "Young's modulus": {"bar": "missed, with an error in a change of 21% (23% among films), against a bar of 11% and 64% for predicting no change", "least_change_taken_as_resolved": "26%"}, "refractive index": {"bar": "missed, with an error in a change of 4.1% among films, against a bar of 3.5% and 19% for predicting no change", "least_change_taken_as_resolved": "7%"}, "dielectric constant κ": {"bar": "missed, with an error in a change of 37% (45% among films), against a bar of 15% and 90% for predicting no change", "least_change_taken_as_resolved": "57%"}, "Tauc gap": {"bar": "missed, with an error in a change of 23%, against a bar of 9% and 39% for predicting no change", "least_change_taken_as_resolved": "26%"}, "mean bond length": {"bar": "missed, with an error in a change of 2.7% among films, against a bar of 2% and 22% for predicting no change", "least_change_taken_as_resolved": "4%"}, "mean coordination number": {"bar": "missed, with an error in a change of 13% (15% among films), against a bar of 10% and 69% for predicting no change", "least_change_taken_as_resolved": "17%"}}}, "known_limit": "In the comparison with measurements, five of nine films with much La or Zr had a calculated κ of 1.6 to 1.8 times the measured one, though two of LaLuO₃ had a third too little. So a rise in κ that comes from adding either may not be real.", "density_g_per_cm3": {"mean": 5.829, "standard_error": 0.032, "cells": 6}, "youngs_modulus_gpa": {"mean": 114.363, "standard_error": 3.773, "cells": 6}, "refractive_index": {"mean": 2.126, "standard_error": 0.007, "cells": 4}, "static_dielectric_constant": {"mean": 21.751, "standard_error": 0.935, "cells": 4}, "tauc_gap_ev": {"mean": 4.178, "standard_error": 0.038, "cells": 4}, "mean_coordination": {"mean": 5.959, "standard_error": 0.023, "cells": 6}, "mean_bond_length_angstrom": {"mean": 2.24, "standard_error": 0.008, "cells": 6}, "formation_energy_ev_per_atom": {"mean": -3.28, "standard_error": 0.009, "cells": 6}, "reuss_lower_bound_on_youngs_modulus_gpa": 105.346, "neighbours": {"Hf": {"N": {"number": 1.185, "median_distance_angstrom": 2.068}, "O": {"number": 4.556, "median_distance_angstrom": 2.093}}, "La": {"N": {"number": 0.554, "median_distance_angstrom": 2.579}, "O": {"number": 6.405, "median_distance_angstrom": 2.491}}, "Mg": {"N": {"number": 0.397, "median_distance_angstrom": 2.182}, "O": {"number": 4.431, "median_distance_angstrom": 2.029}}, "N": {"Hf": {"number": 0.727, "median_distance_angstrom": 2.068}, "La": {"number": 0.932, "median_distance_angstrom": 2.579}, "Mg": {"number": 0.523, "median_distance_angstrom": 2.182}, "Zr": {"number": 1.841, "median_distance_angstrom": 2.123}}, "O": {"Hf": {"number": 0.383, "median_distance_angstrom": 2.093}, "La": {"number": 1.477, "median_distance_angstrom": 2.491}, "Mg": {"number": 0.801, "median_distance_angstrom": 2.029}, "Zr": {"number": 1.262, "median_distance_angstrom": 2.131}}, "Zr": {"N": {"number": 0.988, "median_distance_angstrom": 2.123}, "O": {"number": 4.939, "median_distance_angstrom": 2.131}}}, "spectrum": {"note": "Near and below the gap it includes the defect states that so fast a quench leaves.", "photon_energy_ev": [3.2, 3.7, 4.2, 4.7, 5.2, 5.7, 6.2, 6.7, 7.2], "epsilon_2": [0.0, 0.0, 0.039, 0.371, 1.34, 2.174, 3.144, 4.199, 4.945]}, "notes_on_the_results": {"remarks": ["HSE06's highest filled and lowest empty levels at Γ, which may be a defect's, lie 4.37, 4.33, 3.93, 4.55 eV apart in the cells. It puts the six levels on each side of the gap 0.94 eV further apart, on average, than r²SCAN does.", "Tauc's line is fitted to the cells' mean r²SCAN spectrum of independent electrons, raised by that much, where α is 30,000 to 200,000 cm⁻¹. α first reaches 10,000 cm⁻¹ at 4.50 eV and 100,000 cm⁻¹ at 5.05 eV.", "The cells' own indices are 2.107, 2.138, 2.135, 2.124, and those cells' mean density is 5.841 g/cm³."]}, "run_times": ["melt and quench on the learned potential PET-MAD-S 1.6 (with VASP's single points, to correct its pressure), 6 runs (96 to 103 atoms): 8,110 to 9,315 s each on 4 vCPUs (AMD EPYC).", "r²SCAN+rVV10 relaxation in VASP, 6 runs (96 to 103 atoms): 374 to 1,754 s each on 16 vCPUs (AMD EPYC, Intel Xeon).", "r²SCAN response to a field in VASP, 4 runs (96 to 103 atoms): 1,656 to 3,413 s each on 16 vCPUs (AMD EPYC, Intel Xeon).", "r²SCAN+rVV10 force constants in VASP, 4 runs (96 to 103 atoms): 781 to 1,637 s each on 16 vCPUs (AMD EPYC, Intel Xeon).", "r²SCAN+rVV10 elastic constants in VASP, 6 runs (96 to 103 atoms): 1,104 to 1,892 s each on 16 vCPUs (AMD EPYC, Intel Xeon).", "HSE06 levels in VASP, 4 runs (96 to 103 atoms): 221 to 538 s each on 16 vCPUs (AMD EPYC, Intel Xeon).", "r²SCAN optical spectrum in VASP, 4 runs (96 to 103 atoms): 743 to 1,273 s each on 16 vCPUs (AMD EPYC, Intel Xeon)."]}